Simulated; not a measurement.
{"formula": "Mn2Se3S", "space_group": "Pm", "property": "magnetic moments under pressure", "method": {"name": "r²SCAN+rVV10, from cells of slightly less and more volume with the shape and atoms relaxed, at 0 K", "program": "dft", "known_error": "In our tests of r²SCAN on three strongly magnetic metals, the net moment's fall with pressure was within 12% of the measured one in two of them, but three times too small in YFe₂, and in 29 crystals whose d ln m/d ln V was 1 or more, another meta-GGA found no magnetic order in half, and typically differed by a factor of two in the rest."}, "notes": ["Its molecules, chains or layers are only weakly bound to one another, so the modulus, and any slope per GPa, is rough.", "The remaining notes are on the crystal's structure and ground state.", "Without a U, r²SCAN+rVV10 can turn an insulating sulfide or selenide with moments into a metal, as r²SCAN did GaV₄S₈ in our tests, though most such metals had no gap in HSE06 either.", "r²SCAN+rVV10 can give a metal moments that are too large, or that the real one lacks, and can choose the wrong order.", "r²SCAN's large moments on Mn made several metals' volumes over 5% too large in our tests."], "values": {"log_moment_slope_with_log_volume": 0.14, "hydrostatic_bulk_modulus_GPa": 27.1}, "structure": {"cell": {"a": 6.096, "b": 3.516, "c": 5.659, "beta": 89.89}, "sites": [["Mn", "1a", 0, 0, 0], ["Mn", "1b", 0.4875, 0.5, 0.0035], ["Se", "1a", 0.3278, 0, 0.2588], ["Se", "1a", 0.6595, 0, 0.7569], ["Se", "1b", 0.8257, 0.5, 0.2458], ["S", "1b", 0.1624, 0.5, 0.7825]], "relaxed_in": "r²SCAN+rVV10", "starting_structure": "a calculated one from the Open Quantum Materials Database"}, "ground_state": {"method": "r²SCAN+rVV10", "program": "dft", "energy_above_hull_meV_per_atom": 4, "magnetic_order": "ferromagnetic"}, "notes_on_the_results": {"notes": ["With 2% less and more volume (steps of 0.02 in ln V), and the shape and atoms relaxed, in the same magnetic order, the pressure changes by +0.60 and −0.48 GPa, which is a bulk modulus of 27.1 GPa. Each 1% of volume changes a by 0.05%, b by 0.05% and c by 0.90%, and the angles too.", "The integral of the spin density's size, which is 1.31 μB per atom, changes by −0.34% when squeezed and by +0.20% when stretched, so d ln m/d ln V is 0.14. The net moment changes by +0.030 and −0.018 μB per formula unit."]}, "run_times": {"this_property": ["r²SCAN+rVV10 relaxation in a fixed cell, 7 runs (6 atoms, 672 k-points, spin-polarised): from 30 s (1 step) to 59 s (4 steps) on 16 vCPUs (AMD EPYC), summing to 5.2 min."]}}